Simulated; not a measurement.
{"formula": "CaZr2Zn9", "space_group": "R-3m", "property": "a calculation that gave no result", "of": {"calculation": "magnetocrystalline anisotropy", "settings": {"functional": "r2SCAN", "self-consistent": false}}, "method": {"name": "magnetocrystalline anisotropy, for the crystal as relaxed in r²SCAN", "program": "dft"}, "notes": ["The remaining notes are on the crystal's structure and ground state.", "r²SCAN can give a metal moments that are too large, or that the real one lacks, and can choose the wrong order."], "structure": {"cell": {"a": 5.252, "c": 25.171}, "sites": [["Ca", "3a", 0, 0, 0], ["Zr", "6c", 0, 0, 0.1461], ["Zn", "3b", 0, 0, 0.5], ["Zn", "6c", 0, 0, 0.3352], ["Zn", "18h", 0.1634, 0.8366, 0.2486]], "relaxed_in": "r²SCAN", "starting_structure": "a calculated one from the Alexandria database"}, "ground_state": {"method": "r²SCAN", "program": "dft", "energy_above_hull_meV_per_atom": 6, "magnetic_order": "ferromagnetic"}, "notes_on_the_results": {"notes": ["The anisotropy is not settled, since the spins' response to spin–orbit coupling could not be solved."]}, "run_times": {"this_calculation": ["r²SCAN single point with force-theorem magnetic anisotropy, stopped by an error (12 atoms, 196 k-points, spin-polarised): 33 s on 16 vCPUs (AMD EPYC)."]}}